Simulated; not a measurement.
{"formula": "TiVZn6", "space_group": "P-6m2", "property": "Bader charges", "method": {"name": "r²SCAN, with Bader's analysis of the density", "program": "our DFT code", "known_error": "In our tests on over 100 crystals, our DFT code's and VASP's mean charges of an element differed by 0.01 e in the median, and by about 0.3 e at most, in perchlorates, where our DFT code's match a calculation with all the electrons."}, "notes": ["A Bader charge is not an oxidation state: in a salt it's usually smaller, and in an alloy it also counts how the atoms share the space.", "Our own script averages the atoms' charges, and gives any maximum of the density on a bond between two like atoms of a non-metal or metalloid to those atoms.", "Electrons between the atoms, as in an electride, count as an atom's unless the density has a maximum there.", "The remaining notes are on the crystal's structure and ground state.", "r²SCAN can give a metal moments that are too large, or that the real one lacks, and can choose the wrong order."], "caution": "The crystal's structure or ground state is in some doubt; see the notes after the results.", "values": {"mean_charges_e": {"Ti": 1.23, "V": 0.87, "Zn": -0.35}, "mean_basin_volumes_Å3": {"Ti": 11.1, "V": 12.0, "Zn": 15.2}}, "structure": {"cell": {"a": 5.527, "c": 4.309}, "sites": [["Ti", "1a", 0, 0, 0], ["V", "1d", "1/3", "2/3", 0.5], ["Zn", "3j", 0.5012, 0.4988, 0], ["Zn", "3k", 0.8312, 0.1688, 0.5]], "relaxed_in": "r²SCAN", "starting_structure": "a calculated one from the Alexandria database"}, "ground_state": {"method": "r²SCAN", "program": "our DFT code", "energy_above_hull_meV_per_atom": 34, "magnetic_order": "antiferromagnetic"}, "notes_on_the_results": {"notes": ["The remaining notes are on the crystal's structure and ground state.", "Another structure of this formula, one from Alexandria in space group P4/mmm, lies 31 meV per atom below the crystal.", "A non-collinear magnetic order, of which none was calculated, is likely to be lower.", "In its magnetic order, a distortion shifts atoms by up to 0.01 Å, which is averaged out in the structure that is given."]}, "run_times": {"this_property": ["Our DFT code, r²SCAN single point with Bader charges (16 atoms, 378 k-points, spin-polarised): 59 s on 16 vCPUs (AMD EPYC)."]}}